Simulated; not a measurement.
{"material": "Y₅Sn₃ on GaN(000-1)", "family": "contacts to nitride semiconductors", "design": {"semiconductor": "GaN", "face": "(000-1)", "contact": "Y5Sn3"}, "name": "Y₅Sn₃ on GaN(000-1)", "semiconductor": "GaN", "semiconductor_face": "(000-1)", "contact": "Y5Sn3", "contact_structure": "relaxed from COD 1527516", "contact_space_group": "P6_3/mcm", "spin": "none, so any magnetic order is left out", "terminating_element": null, "segregated_element": null, "method": "Periodic cells of alternating semiconductor and contact, each with two interfaces and its own orientation of the contact, which takes the strain. The learned potential PET-MAD chose each cell's endings and arrangement. Our DFT code then relaxed all but the semiconductor's middle in r²SCAN (PAW, 480 eV). A barrier joins r²SCAN's Fermi level to the bulk's HSE06 band edges through the electrostatic potential in that middle, with spin–orbit coupling in the valence edge. It is the named face's, and the interface energy is the mean of that face's and the opposite one's. The interface energy is against the bulk semiconductor and the strained contact, whose strain energy is the learned potential's, at the chemical potentials given, which are in the middle of any range that is left free, and against the pure element for any added atoms. That with no reservoir has each cell at the potentials that favour it least, of those that the two crystals allow. A relaxation has settled once its forces are under 0.12 eV/Å and the next step promises under 0.03 eV, or once they are under 0.35 eV/Å and two steps have gained under 0.03 eV.", "check_against_measurements": {"summary": "This method failed its comparison with measurements on such contacts. Against published electron barriers of 13 contacts on GaN and AlN, it was 1.16 eV off (root mean square), though studies of n-type and p-type layers differ by more than that among themselves. Within one study, the difference between two contacts was 1.00 eV off, which is worse than the 0.42 eV of predicting none. AlGaN₂, BN, most compounds and interface energies are unchecked. That comparison came before the search was made to favour stoichiometric faces, and a rerun of most of its cases was still worse than predicting none. The calculated gaps of GaN and AlN are 3.15 and 5.61 eV, against a measured 3.43 (Liu et al., MRS Proceedings) and 6.02 (Physical Review B 82, 075208, 2010). So these values are this method's, and aren't known to be a real contact's.", "properties": {}}, "notes": ["on this polar face the barrier is rough, as the potential's slope in the semiconductor's middle is followed in a straight line to the face", "every interface is clean and at 0 K; the search lets the outer 3 to 4 Å of each crystal mix, which for a reactive metal can take up most or all of the contact, as that may be only 11 Å thick", "the search is short and can miss the lowest arrangement, and the barriers have no image lowering or band bending", "the k-mesh is shifted to leave out the zone's centre, so states at a band's very edge aren't sampled; a negative barrier means that the Fermi level lies in the band, and its size is rough", "VASP supplied the band edges' small steps from the k-mesh to the true extrema, and the spin–orbit shift", "in choosing the cells, any more or less N than a stoichiometric face has was priced at whichever end of the semiconductor's range of chemical potentials favours it least", "the search could add or remove outer atoms, so the element that meets the contact needn't be the one that usually ends this face"], "caution": "Some of these results are doubtful; see the notes after them.", "electron_barrier_eV": 0.92, "hole_barrier_eV": 2.23, "hse06_band_gap_eV": 3.15, "interface_energy_J_per_m2": 0.61, "interface_energy_with_no_reservoir_J_per_m2": 0.97, "values_are": "means over the cells", "cells_without_a_result": 0, "barrier_standard_error_eV": 0.27, "barrier_standard_error_is": "from the 0.27 eV by which such a contact's cells usually scatter", "chemical_potentials_against_the_elements_eV": {"Ga": -0.65, "N": -0.65, "Y": -0.75, "Sn": -1.25}, "cells": [{"contact_face": "(0001)", "contact_strains_percent": [-5.9, -5.9], "area_angstrom2": 61.6, "formula": "Ga62N64Sn15Y27", "electron_barrier_eV": 0.92, "hole_barrier_eV": 2.23, "interface_energy_J_per_m2": 0.61, "rough_electron_barrier_at_the_opposite_face_eV": 0.76, "depth_of_the_deepest_atom_whose_bonding_differs_from_the_bulks_angstrom": 5.5, "k_mesh": [4, 4, 1], "largest_force_eV_per_angstrom": 0.075, "relaxation_settled": true, "thickest_mixed_layer_angstrom": 5.1, "contact_atoms": 42, "contact_atoms_over_3.6_angstrom_from_the_semiconductors": 25, "structure_from_the_learned_potential": {"lattice_angstrom": [[6.377, 5.523, 0.0], [-7.971, 2.761, 0.0], [-0.241, 2.173, 43.162]], "species": ["Y", "Sn", "Sn", "Sn", "Y", "Y", "N", "Y", "Y", "N", "Ga", "Ga", "N", "N", "N", "N", "N", "N", "Ga", "Ga", "Ga", "Ga", "Ga", "Ga", "Ga", "N", "N", "N", "N", "N", "Ga", "N", "N", "Ga", "Ga", "Ga", "Ga", "Ga", "Ga", "Ga", "Ga", "Ga", "Ga", "N", "N", "N", "N", "N", "N", "N", "Ga", "Ga", "Ga", "Ga", "Ga", "Ga", "Ga", "N", "N", "N", "N", "N", "N", "N", "Ga", "Ga", "Ga", "Ga", "Ga", "Ga", "Ga", "N", "N", "N", "N", "N", "N", "N", "Ga", "Ga", "Ga", "Ga", "Ga", "Ga", "Ga", "N", "N", "N", "N", "N", "N", "N", "Ga", "Ga", "Ga", "Ga", "Ga", "Ga", "Ga", "N", "N", "N", "N", "N", "N", "N", "Ga", "Ga", "Ga", "Ga", "Ga", "Ga", "Ga", "N", "N", "N", "N", "N", "N", "N", "Ga", "Ga", "Ga", "Ga", "Ga", "Ga", "N", "N", "Y", "N", "N", "N", "N", "N", "Y", "Y", "Y", "Sn", "Sn", "Sn", "Y", "Ga", "Y", "Y", "Y", "Y", "Sn", "Sn", "Sn", "Y", "Y", "Y", "Y", "Sn", "Sn", "Sn", "Y", "Y", "Y", "Y", "Y", "Y", "Sn", "Sn", "Sn", "Y", "Y", "Y"], "cartesian_positions_angstrom": [[-0.011, 5.3, -15.154], [2.383, 7.573, -14.971], [-1.958, 7.525, -15.221], [1.956, 3.158, -14.109], [-1.017, 2.11, -14.228], [-3.161, 4.954, -13.693], [-1.119, 4.224, -13.625], [-0.001, 8.167, -12.776], [3.087, 5.936, -12.226], [-1.38, 1.668, -11.972], [-1.376, 3.617, -11.693], [1.634, 3.366, -11.351], [1.46, 7.154, -11.378], [-3.127, 4.425, -11.457], [-1.514, 7.137, -11.325], [-6.321, 4.263, -10.886], [3.14, 4.338, -10.601], [0.024, 4.226, -10.519], [-3.07, 6.19, -10.639], [6.16, 6.251, -10.782], [0.044, 6.214, -10.45], [-4.484, 3.369, -10.653], [3.146, 4.301, -8.612], [-6.348, 4.345, -8.818], [-0.028, 4.188, -8.461], [6.221, 6.273, -8.883], [-3.042, 6.191, -8.713], [-4.615, 3.424, -8.757], [0.046, 6.199, -8.456], [1.616, 3.241, -7.801], [-1.602, 7.25, -7.928], [3.174, 5.981, -7.611], [-1.593, 3.298, -7.588], [1.559, 7.255, -7.756], [-3.254, 4.493, -7.786], [-1.672, 1.48, -8.069], [-4.824, 2.748, -5.558], [-3.258, 5.435, -5.547], [-1.608, 2.848, -5.533], [-0.022, 5.534, -5.166], [0.008, -0.053, -5.647], [1.63, 2.817, -5.697], [3.219, 5.576, -5.587], [-6.403, 3.74, -4.95], [3.18, 3.731, -4.944], [-3.214, 3.613, -4.805], [-1.644, 6.398, -4.842], [-1.57, 0.966, -4.951], [0.028, 3.676, -4.938], [1.6, 6.4, -4.843], [-6.377, 3.682, -2.917], [3.188, 3.682, -2.917], [-3.188, 3.682, -2.917], [-1.594, 6.443, -2.917], [-1.594, 0.92, -2.917], [0.0, 3.682, -2.917], [1.594, 6.443, -2.917], [-4.783, 2.761, -2.277], [-3.188, 5.522, -2.277], [-1.594, 2.761, -2.277], [0.0, 5.522, -2.277], [0.0, 0.0, -2.277], [1.594, 2.761, -2.277], [3.188, 5.522, -2.277], [-4.783, 2.761, -0.32], [-3.188, 5.522, -0.32], [-1.594, 2.761, -0.32], [0.0, 5.522, -0.32], [0.0, 0.0, -0.32], [1.594, 2.761, -0.32], [3.188, 5.522, -0.32], [-6.377, 3.682, 0.32], [3.188, 3.682, 0.32], [-3.188, 3.682, 0.32], [-1.594, 6.443, 0.32], [-1.594, 0.92, 0.32], [0.0, 3.682, 0.32], [1.594, 6.443, 0.32], [-6.377, 3.682, 2.277], [3.188, 3.682, 2.277], [-3.188, 3.682, 2.277], [-1.594, 6.443, 2.277], [-1.594, 0.92, 2.277], [0.0, 3.682, 2.277], [1.594, 6.443, 2.277], [-4.783, 2.761, 2.917], [-3.188, 5.522, 2.917], [-1.594, 2.761, 2.917], [0.0, 5.522, 2.917], [0.0, 0.0, 2.917], [1.594, 2.761, 2.917], [3.188, 5.522, 2.917], [-4.779, 2.761, 4.87], [-3.174, 5.525, 4.867], [-1.592, 2.764, 4.865], [-0.004, 5.533, 4.871], [-0.005, -0.007, 4.864], [1.59, 2.765, 4.866], [3.185, 5.531, 4.863], [-6.385, 3.677, 5.494], [3.196, 3.685, 5.484], [-3.183, 3.684, 5.512], [-1.594, 6.449, 5.544], [-1.594, 0.921, 5.51], [-0.005, 3.691, 5.502], [1.592, 6.443, 5.519], [3.219, 3.691, 7.411], [-6.398, 3.664, 7.428], [-1.586, 0.917, 7.451], [-0.016, 3.734, 7.447], [-3.178, 3.681, 7.458], [1.558, 6.429, 7.475], [-1.571, 6.44, 7.516], [1.601, 2.773, 7.983], [-4.789, 2.772, 8.059], [3.187, 5.519, 8.087], [-1.577, 2.749, 8.104], [-3.195, 5.524, 8.117], [6.365, 5.536, 8.166], [-0.001, 5.522, 8.188], [1.631, 2.751, 9.851], [-4.775, 2.841, 9.98], [3.16, 5.531, 10.005], [-1.533, 2.714, 10.037], [-3.238, 5.49, 10.062], [-0.019, 0.077, 10.137], [-3.121, 3.677, 10.677], [-6.336, 3.715, 10.687], [-0.0, 5.534, 10.596], [3.108, 3.674, 10.775], [1.847, 6.659, 10.832], [-1.687, 0.892, 10.891], [0.069, 3.341, 10.878], [-1.899, 6.609, 10.93], [-3.228, 2.132, 12.331], [4.603, 4.475, 12.418], [1.279, 2.336, 12.488], [1.532, 5.362, 14.254], [-4.053, 4.669, 14.421], [-0.777, 1.197, 14.668], [-1.18, 4.37, 14.856], [-2.79, 6.935, 15.725], [-3.525, 1.915, 16.029], [1.62, 2.758, 16.122], [0.184, 5.899, 17.871], [-0.449, 0.242, 18.083], [3.073, 4.892, 17.894], [-1.054, 3.195, 17.901], [-5.477, 3.247, 18.153], [-3.187, 5.226, 18.151], [-3.225, 1.829, 19.682], [1.495, 2.965, 19.698], [-0.143, 7.826, 21.268], [-4.232, 4.31, 21.301], [-0.711, 1.578, 21.43], [1.582, 5.424, 21.562], [4.446, 4.402, 21.615], [-1.274, 4.601, 21.314], [-3.185, 2.157, 23.236], [1.514, 2.677, 23.232], [0.17, 5.886, 24.504], [-0.443, 0.226, 24.846], [3.079, 4.9, 24.633], [-0.993, 3.189, 25.229], [-5.448, 3.212, 25.132], [-3.166, 5.248, 25.236], [-3.33, 1.569, 26.851], [1.677, 3.209, 26.864]]}, "structure_relaxed_in_r2scan": {"lattice_angstrom": [[6.377, 5.523, 0.0], [-7.971, 2.761, 0.0], [-0.21, 2.144, 43.216]], "species": ["Y", "Sn", "Sn", "Sn", "Y", "Y", "N", "Y", "Y", "N", "Ga", "Ga", "N", "N", "N", "N", "N", "N", "Ga", "Ga", "Ga", "Ga", "Ga", "Ga", "Ga", "N", "N", "N", "N", "N", "Ga", "N", "N", "Ga", "Ga", "Ga", "Ga", "Ga", "Ga", "Ga", "Ga", "Ga", "Ga", "N", "N", "N", "N", "N", "N", "N", "Ga", "Ga", "Ga", "Ga", "Ga", "Ga", "Ga", "N", "N", "N", "N", "N", "N", "N", "Ga", "Ga", "Ga", "Ga", "Ga", "Ga", "Ga", "N", "N", "N", "N", "N", "N", "N", "Ga", "Ga", "Ga", "Ga", "Ga", "Ga", "Ga", "N", "N", "N", "N", "N", "N", "N", "Ga", "Ga", "Ga", "Ga", "Ga", "Ga", "Ga", "N", "N", "N", "N", "N", "N", "N", "Ga", "Ga", "Ga", "Ga", "Ga", "Ga", "Ga", "N", "N", "N", "N", "N", "N", "N", "Ga", "Ga", "Ga", "Ga", "Ga", "Ga", "N", "N", "Y", "N", "N", "N", "N", "N", "Y", "Y", "Y", "Sn", "Sn", "Sn", "Y", "Ga", "Y", "Y", "Y", "Y", "Sn", "Sn", "Sn", "Y", "Y", "Y", "Y", "Sn", "Sn", "Sn", "Y", "Y", "Y", "Y", "Y", "Y", "Sn", "Sn", "Sn", "Y", "Y", "Y"], "cartesian_positions_angstrom": [[-0.004, 5.31, -15.187], [2.4, 7.615, -14.937], [-1.931, 7.539, -15.167], [1.986, 3.194, -14.116], [-0.999, 2.138, -14.212], [-3.132, 4.978, -13.704], [-1.095, 4.243, -13.633], [0.026, 8.182, -12.749], [3.101, 5.964, -12.197], [-1.365, 1.684, -11.963], [-1.368, 3.64, -11.693], [1.645, 3.399, -11.34], [1.482, 7.169, -11.354], [-3.124, 4.452, -11.478], [-1.487, 7.156, -11.32], [-6.302, 4.295, -10.876], [3.156, 4.368, -10.587], [0.032, 4.248, -10.507], [-3.046, 6.208, -10.646], [6.177, 6.265, -10.771], [0.051, 6.237, -10.428], [-4.463, 3.398, -10.643], [3.167, 4.3, -8.598], [-6.332, 4.359, -8.814], [-0.013, 4.192, -8.454], [6.232, 6.281, -8.865], [-3.02, 6.2, -8.726], [-4.589, 3.443, -8.747], [0.052, 6.211, -8.431], [1.628, 3.255, -7.787], [-1.599, 7.256, -7.924], [3.184, 5.985, -7.599], [-1.575, 3.31, -7.579], [1.57, 7.276, -7.743], [-3.238, 4.52, -7.779], [-1.663, 1.49, -8.051], [-4.821, 2.743, -5.557], [-3.265, 5.435, -5.557], [-1.609, 2.858, -5.533], [-0.015, 5.539, -5.19], [0.008, -0.06, -5.632], [1.634, 2.821, -5.688], [3.218, 5.58, -5.586], [-6.402, 3.738, -4.931], [3.179, 3.736, -4.923], [-3.212, 3.613, -4.796], [-1.64, 6.391, -4.833], [-1.567, 0.97, -4.942], [0.029, 3.681, -4.927], [1.604, 6.395, -4.827], [-6.377, 3.682, -2.917], [3.188, 3.682, -2.917], [-3.188, 3.682, -2.917], [-1.594, 6.443, -2.917], [-1.594, 0.92, -2.917], [0.0, 3.682, -2.917], [1.594, 6.443, -2.917], [-4.783, 2.761, -2.277], [-3.188, 5.522, -2.277], [-1.594, 2.761, -2.277], [0.0, 5.522, -2.277], [0.0, 0.0, -2.277], [1.594, 2.761, -2.277], [3.188, 5.522, -2.277], [-4.783, 2.761, -0.32], [-3.188, 5.522, -0.32], [-1.594, 2.761, -0.32], [0.0, 5.522, -0.32], [0.0, 0.0, -0.32], [1.594, 2.761, -0.32], [3.188, 5.522, -0.32], [-6.377, 3.682, 0.32], [3.188, 3.682, 0.32], [-3.188, 3.682, 0.32], [-1.594, 6.443, 0.32], [-1.594, 0.92, 0.32], [0.0, 3.682, 0.32], [1.594, 6.443, 0.32], [-6.377, 3.682, 2.277], [3.188, 3.682, 2.277], [-3.188, 3.682, 2.277], [-1.594, 6.443, 2.277], [-1.594, 0.92, 2.277], [0.0, 3.682, 2.277], [1.594, 6.443, 2.277], [-4.783, 2.761, 2.917], [-3.188, 5.522, 2.917], [-1.594, 2.761, 2.917], [0.0, 5.522, 2.917], [0.0, 0.0, 2.917], [1.594, 2.761, 2.917], [3.188, 5.522, 2.917], [-4.785, 2.756, 4.875], [-3.178, 5.523, 4.871], [-1.596, 2.761, 4.869], [-0.008, 5.53, 4.874], [-0.009, -0.012, 4.868], [1.585, 2.762, 4.87], [3.18, 5.528, 4.867], [-6.389, 3.675, 5.489], [3.192, 3.682, 5.48], [-3.188, 3.682, 5.507], [-1.596, 6.445, 5.543], [-1.598, 0.918, 5.506], [-0.009, 3.69, 5.501], [1.587, 6.439, 5.518], [3.21, 3.688, 7.413], [-6.404, 3.659, 7.43], [-1.595, 0.91, 7.454], [-0.022, 3.734, 7.456], [-3.187, 3.678, 7.46], [1.549, 6.423, 7.487], [-1.576, 6.437, 7.53], [1.594, 2.768, 7.978], [-4.796, 2.767, 8.053], [3.18, 5.514, 8.084], [-1.586, 2.745, 8.089], [-3.205, 5.521, 8.109], [6.36, 5.535, 8.155], [-0.009, 5.518, 8.205], [1.616, 2.738, 9.85], [-4.782, 2.833, 9.985], [3.151, 5.513, 10.016], [-1.54, 2.717, 10.029], [-3.255, 5.487, 10.064], [-0.025, 0.076, 10.144], [-3.127, 3.676, 10.666], [-6.34, 3.708, 10.691], [-0.019, 5.534, 10.675], [3.093, 3.655, 10.776], [1.834, 6.648, 10.822], [-1.691, 0.891, 10.862], [0.062, 3.34, 10.856], [-1.915, 6.607, 10.915], [-3.209, 2.113, 12.318], [4.605, 4.456, 12.436], [1.304, 2.364, 12.486], [1.488, 5.389, 14.206], [-4.01, 4.69, 14.375], [-0.722, 1.132, 14.631], [-1.157, 4.259, 14.844], [-2.605, 6.892, 15.758], [-3.488, 1.928, 16.009], [1.666, 2.698, 16.134], [0.19, 5.901, 17.72], [-0.451, 0.268, 18.178], [3.097, 4.886, 17.808], [-1.042, 3.19, 17.905], [-5.471, 3.24, 18.165], [-3.163, 5.222, 18.177], [-3.22, 1.752, 19.694], [1.524, 3.052, 19.702], [-0.093, 7.829, 21.229], [-4.192, 4.315, 21.211], [-0.671, 1.581, 21.449], [1.644, 5.417, 21.683], [4.523, 4.391, 21.722], [-1.223, 4.578, 21.301], [-3.181, 2.237, 23.255], [1.602, 2.63, 23.245], [0.184, 5.937, 24.484], [-0.395, 0.262, 24.928], [3.106, 4.927, 24.681], [-0.945, 3.233, 25.112], [-5.379, 3.257, 25.205], [-3.096, 5.292, 25.421], [-3.235, 1.596, 26.905], [1.658, 3.201, 26.893]]}}], "notes_on_the_results": {"notes": ["in cell 1 one or more of the contact's atoms have at least four N neighbours, as in their nitride, which the mixed layer's thickness can miss; the barrier is that of this reacted interface", "in its cell the two crystals have mixed, so the interface isn't abrupt: the barrier there is that of the mixed layer found, and not of the contact's own crystal and face, and the interface energy includes the heat of that reaction, as far as this thin cell and short search let it go", "the search could add or remove atoms at the chemical potentials given, as if from a reservoir, and the interface energy includes what that gained; had the two crystals been their only source, with pure elements left over, the same cells would give 0.97 J/m², or less if those elements reacted in turn"]}, "run_times": ["structure search with the learned potential PET-MAD (168 atoms): 973 s on 16 vCPUs (AMD EPYC).", "r²SCAN relaxation in our DFT code (168 atoms): 247 s on 16 vCPUs (AMD EPYC).", "r²SCAN single point in our DFT code (168 atoms): 1,495 s on 16 vCPUs (AMD EPYC)."]}